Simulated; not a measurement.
{"formula": "Cr2Ir", "space_group": "Fd-3m", "property": "optical response and colour of a metal", "method": {"name": "r²SCAN", "program": "dft", "known_error": "In our tests on 21 metals, its reflectance near 633 nm missed the measured one by 4 percentage points in the median, but by 19 to 28 in copper, TiN and AuAl₂, and in an earlier test by 38 in VN."}, "notes": ["The spectrum is that of independent particles, without local fields or spin–orbit coupling. The free electrons' damping isn't calculated, but taken as 0.1 eV. The transitions between bands are smeared by 0.1 eV, and their lifetimes, which would smooth peaks and dips, are left out.", "A reflectance is a flat surface's at normal incidence, and the colour is that of its mirror reflection in daylight. They and ε are means over polarisations. The film is free-standing and has that mean ε, and the sunlight is AM1.5G. The sphere is far smaller than the wavelength, and a value for a range is a mean over photon energy.", "The lowest plasmon is taken as the first energy at which ε₁ rises through zero with an ε₂ under 2, or under 5 if that zero is sharp. The strongest peak of energy loss can lie far higher. Over 8 eV ε₁ often grazes zero, so the plasmon can be many eV wide, and another zero could have counted. Its energy hasn't been tested against measurement.", "The remaining notes are on the crystal's structure and ground state.", "r²SCAN puts the magnetic metals Cr, Fe and Co too low in energy beside many of their compounds, so one that has been made can seem unstable, most of all where that element is among its competing phases."], "values": {"unscreened_plasma_energy_of_free_electrons_eV": 4.52, "lowest_plasmon_eV": 12.93, "interband_onset_eV": null, "reflectance_percent": {"450 nm": 68, "550 nm": 67, "633 nm": 63, "650 nm": 64}, "permittivity_at_633_nm": {"ε1": 3.6, "ε2": 40}, "interband_ε2": {"0.5 eV": 171, "0.75 eV": 111, "1 eV": 46, "1.25 eV": 30, "1.5 eV": 39, "2 eV": 41, "3 eV": 21, "5 eV": 13}, "colour_CIELAB": {"L*": 85, "a*": -2, "b*": -1, "C*": 2}, "sunlight_absorbed_by_an_opaque_piece_percent": 32, "daylight_through_a_10_nm_film_percent": 8, "absorption_of_a_small_sphere_in_water_um2_per_um3": {"400 to 700 nm": 7.7, "700 to 1350 nm": 3.3}, "mean_interband_ε2_from_800_to_2500_nm": 71}, "structure": {"origin_choice": 2, "cell": {"a": 6.631}, "sites": [["Cr", "16c", 0, 0, 0], ["Ir", "8b", 0.375, 0.375, 0.375]], "relaxed_in": "r²SCAN", "starting_structure": "a calculated one from the Open Quantum Materials Database"}, "ground_state": {"method": "r²SCAN", "program": "dft", "energy_above_hull_meV_per_atom": 212, "magnetic_order": "none"}, "notes_on_the_results": {"notes": ["The mean ε₁ first rises through zero at 1.32 eV, but with an ε₂ of 31 that is too damped to count as a plasmon. The lowest zero that is sharp, or has little loss, is the plasmon at 12.93 eV.", "Up to 8 eV, the mean ε₂ of the transitions between bands has a local peak of 46 at 1.7 eV. It is already over 1 at 0.3 eV, the lowest energy that is looked at, so no onset is given. A clear window, in which it stays under 1 just above the plasmon, is looked for only where the plasmon lies under 5 eV.", "Between 0.5 and 5 eV, a small sphere of it in water absorbs with its most prominent peak at 1.31 eV, where its cross-section for each volume is 4.5 μm² per μm³ and ε is −0.65 + 31i. By 5 eV that cross-section has risen further, to 38. The sphere's plasmon needs ε₁ near −3.5 and a small ε₂."]}, "run_times": {"this_property": ["r²SCAN single point with independent-particle optics (6 atoms, 9×9×9 k-mesh, 100 bands, k·p interpolation between the k-points): 37 s on 4 vCPUs (AMD EPYC)."]}}